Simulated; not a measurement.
{"formula": "Tm(HCO2)3", "space_group": "R3m", "property": "Seebeck coefficient against doping and temperature", "of": {"carriers": "holes"}, "method": {"name": "Boltzmann equation at a constant relaxation time, on r²SCAN's bands with spin–orbit coupling", "program": "VASP 6.6.1 and BoltzTraP2 26.3.1", "known_error": "In our only tests with gaps over 1 eV in r²SCAN, on three oxides and TiCoSb, whose gaps reach 2.2 eV, it fell short of all 14 measured coefficients, typically by a third."}, "notes": ["The bands are VASP's, with its own PAW files, since our DFT code can't give spin–orbit coupling with the PAW files that we made to hold 4f in the core. So their gap without the coupling can differ from the ground state's.", "BoltzTraP2 interpolated the bands from 161 k-points that symmetry leaves distinct, and misses further points near the edges by about 1 meV.", "Each mass is that of one parabolic band with as many holes and the same conductivity or Seebeck coefficient.", "While one sign of carrier conducts, the coefficient depends on how the relaxation time changes with energy, and not on its length. The second set of values has scattering in proportion to the density of states, which in doped crystals missed measurements by more, nearly always falling short, and sometimes had the wrong sign.", "Doping only moves the Fermi level in the static crystal's bands, which is crude at 10²¹ per cm³. Phonon drag and polarons are left out, and whether the crystal can be so doped or so heated isn't calculated.", "The remaining notes are on the crystal's structure and ground state.", "Tm is calculated as trivalent, with its 4f electrons held in the core, so their moment and levels are left out. Its PAW file is pslibrary's, regenerated with an added f projector that was set by agreement with VASP.", "Tm's empty 4f level may really lie below the conduction band, and narrow the gap.", "The gap in r²SCAN is usually too narrow, unless a real 4f level lies inside it."], "caution": "Some of these results are doubtful; see the notes after them.", "structure": {"cell": {"a": 10.248, "c": 3.908}, "sites": [["Tm", "3a", 0, 0, 0], ["H", "9b", 0.1613, 0.8387, 0.4809], ["C", "9b", 0.1794, 0.8206, 0.2134], ["O", "9b", 0.1302, 0.8698, 0.9833], ["O", "9b", 0.2497, 0.7503, 0.159]], "relaxed_in": "r²SCAN", "starting_structure": "a calculated one from the Materials Project"}, "values": {"net_doping_per_cm3": [1e+18, 1e+19, 1e+20, 1e+21], "seebeck_coefficient_microvolt_per_K": {"300 K": [782, 584, 385, 188], "600 K": [832, 634, 435, 235], "900 K": [857, 659, 460, 261]}, "seebeck_coefficient_with_scattering_by_density_of_states_microvolt_per_K": {"300 K": [772, 573, 378, 194], "600 K": [841, 643, 445, 246], "900 K": [869, 670, 472, 272]}, "seebeck_coefficient_by_axis_microvolt_per_K": {"a": {"300 K": [761, 563, 365, 169], "600 K": [829, 631, 432, 236], "900 K": [863, 665, 467, 269]}, "c": {"300 K": [783, 584, 386, 189], "600 K": [832, 634, 435, 235], "900 K": [857, 659, 460, 260]}}, "conductivity_over_relaxation_time_1e18_per_ohm_m_s": {"300 K": [0.014, 0.14, 1.4, 14], "600 K": [0.014, 0.14, 1.4, 14], "900 K": [0.013, 0.13, 1.3, 13]}, "conductivity_over_relaxation_time_by_axis_1e18_per_ohm_m_s": {"a": {"300 K": [0.00088, 0.0088, 0.088, 0.82], "600 K": [0.00079, 0.0079, 0.078, 0.77], "900 K": [0.00078, 0.0078, 0.078, 0.77]}, "c": {"300 K": [0.04, 0.4, 4.0, 40], "600 K": [0.04, 0.4, 4.0, 40], "900 K": [0.039, 0.39, 3.9, 39]}}, "fermi_level_below_the_valence_band_top_eV": {"300 K": [-0.17, -0.11, -0.05, 0.02], "600 K": [-0.39, -0.27, -0.15, -0.02], "900 K": [-0.62, -0.44, -0.26, -0.07]}, "conductivity_mass_in_electron_masses": {"300 K": [2.0, 2.0, 2.0, 2.0], "600 K": [2.1, 2.1, 2.1, 2.1], "900 K": [2.1, 2.1, 2.1, 2.1]}, "seebeck_mass_in_electron_masses": {"300 K": [9.3, 9.3, 9.3, 8.6], "600 K": [6.9, 6.9, 6.8, 6.5], "900 K": [5.6, 5.6, 5.6, 5.3]}, "highest_power_factor_over_relaxation_time_1e10_W_per_m_K2_s": {"300 K": 49, "600 K": 76, "900 K": 91}, "doping_at_that_power_factor_per_cm3": {"300 K": 1e+21, "600 K": 1e+21, "900 K": 1e+21}, "seebeck_coefficient_at_that_power_factor_microvolt_per_K": {"300 K": 188, "600 K": 235, "900 K": 261}, "gap_of_these_bands_eV": 4.47}, "ground_state": {"method": "r²SCAN", "program": "our DFT code", "energy_above_hull_meV_per_atom": 132, "magnetic_order_without_4f_moments": "none"}, "notes_on_the_results": {"notes": ["The bands have a gap of 4.47 eV, against a gap of 4.48 eV without spin–orbit coupling. The 4f electrons of Tm are held in the core. That leaves out their moments, which would scatter the carriers, and their levels, which may lie in the gap and trap them.", "Within 0.3 eV of their top, the valence bands have maxima at the zone-boundary point k = (0, 1, 0.5) (one valley, shared by 2 bands) and at a point near k = (0.01, 0, 0.51) (2 valleys, 0.10 eV lower). Here k is in the reciprocal axes of the conventional cell. Valleys with a barrier of under 15 meV between them count as one.", "The values without an axis are for grains of all orientations side by side. It can conduct under 5% as well in the plane of a and b as it does at best, so the coefficient there is of little use.", "The highest power factor is sought among the dopings of 10¹⁷ to 10²¹ per cm³ that give the coefficient the carriers' own sign, and leave the Fermi level within 0.5 eV of the gap. At 300, 600 and 900 K it is still rising at one of those limits."]}, "run_times": {"this_property": ["VASP, r²SCAN single point, 2 runs (13 atoms): 39 s (45 k-points, light settings) and 89 s (200 k-points) on 4 vCPUs (AMD EPYC).", "VASP, r²SCAN single point with band energies (13 atoms, 112 k-points, bands at 119 k-points): 5.0 min on 4 vCPUs (AMD EPYC).", "VASP, r²SCAN+SOC single point with band energies, 2 runs (13 atoms, 112 k-points): 6.7 min (bands at 60 k-points) and 10 min (bands at 133 k-points) on 16 vCPUs (Intel Xeon).", "BoltzTraP2, band interpolation and Boltzmann transport (13 atoms, 18 bands, 161 irreducible k-points): 7 s on 4 vCPUs (AMD EPYC).", "BoltzTraP2, band interpolation and search for valleys (13 atoms, 18 bands, 161 irreducible k-points): 5 s on 4 vCPUs (AMD EPYC).", "Together these used 5.0 vCPU-hours."]}}